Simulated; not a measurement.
{"formula": "Mg2Au6Ga", "space_group": "P4_2/mnm", "property": "Bader charges", "method": {"name": "r²SCAN, with Bader's analysis of the density", "program": "our DFT code", "known_error": "In our tests on over 100 crystals, our DFT code's and VASP's mean charges of an element differed by 0.01 e in the median, and by about 0.3 e at most, in perchlorates, where our DFT code's match a calculation with all the electrons."}, "notes": ["Sites are numbered by element in the order of the structure's list, and are given only where an element's atoms differ by 0.05 e or more.", "A Bader charge is not an oxidation state: in a salt it's usually smaller, and in an alloy it also counts how the atoms share the space.", "Our own script averages the atoms' charges, and gives any maximum of the density on a bond between two like atoms of a non-metal or metalloid to those atoms.", "Electrons between the atoms, as in an electride, count as an atom's unless the density has a maximum there.", "The values leave out spin–orbit coupling."], "structure": {"cell": {"a": 8.443, "c": 4.315}, "sites": [["Mg", "4f", 0.3002, 0.3002, 0], ["Au", "4g", 0.3705, 0.6295, 0], ["Au", "8i", 0.0273, 0.6726, 0], ["Ga", "2a", 0, 0, 0]], "relaxed_in": "r²SCAN", "starting_structure": "a calculated one from the Alexandria database"}, "values": {"mean_charges_e": {"Mg": 1.65, "Au": -0.66, "Ga": 0.67}, "charges_of_unlike_sites_e": {"Au1": -0.74, "Au2": -0.62}, "mean_basin_volumes_Å3": {"Mg": 5.5, "Au": 21.7, "Ga": 12.5}}, "ground_state": {"method": "r²SCAN", "program": "our DFT code", "energy_above_hull_meV_per_atom": 24, "magnetic_order": "none"}, "run_times": {"this_property": ["Our DFT code, r²SCAN single point with Bader charges (18 atoms, 300 k-points): 14 s on 16 vCPUs (AMD EPYC)."]}}